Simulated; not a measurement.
{"formula": "Ca3MoO6", "space_group": "P2_1/c", "property": "effective masses", "method": {"name": "r²SCAN without spin–orbit coupling or phonons, as the bare bands' conductivity masses, averaged over each edge's carriers at 300 K", "program": "The DFT code and BoltzTraP2 26.3.1"}, "notes": ["A carrier's mass is the harmonic mean over directions.", "The distance to the next band is the least at one k-point, among the states within 0.1 eV of the edge.", "Coordinates of k are in the reciprocal axes of the conventional cell.", "The remaining notes are on the crystal's structure and ground state.", "The gap in r²SCAN is typically 20 to 30% too narrow, by our tests."], "caution": "Some of these results are doubtful; see the notes after them.", "values": {"electron_mass_mₑ": 1.4, "electron_masses_by_direction_mₑ": {"along b": 1.1, "at 9° from a": 1.3, "at 9° from the normal to the ab plane": 2.2}, "electron_density_of_states_mass_mₑ": 1.5, "effective_density_of_conduction_states_at_300_K_per_cm3": 4.8e+19, "conduction_bottom_at": "Γ", "distance_to_the_next_conduction_band_eV": 0.0, "hole_mass_mₑ": 5.6, "hole_masses_by_direction_mₑ": {"at 6° from the normal to the ab plane": 3.0, "along b": 8.5, "at 6° from a": 12}, "hole_density_of_states_mass_mₑ": 9.1, "effective_density_of_valence_states_at_300_K_per_cm3": 6.9e+20, "valence_top_at": "zone-boundary point k = (0.5, 0, 0)", "distance_to_the_next_valence_band_eV": 0.0}, "structure": {"cell": {"a": 5.513, "b": 5.812, "c": 9.677, "beta": 124.51}, "sites": [["Ca", "2a", 0, 0, 0], ["Ca", "4e", 0.2262, 0.0601, 0.7433], ["Mo", "2d", 0.5, 0, 0.5], ["O", "4e", 0.1657, 0.1752, 0.4493], ["O", "4e", 0.2608, 0.725, 0.4279], ["O", "4e", 0.3913, 0.0541, 0.2753]], "relaxed_in": "r²SCAN", "starting_structure": "a calculated one from the Alexandria database"}, "ground_state": {"method": "r²SCAN", "program": "dft", "energy_above_hull_meV_per_atom": 8, "magnetic_order": "none"}, "notes_on_the_results": {"notes": ["The remaining notes are on the crystal's structure and ground state.", "The crystal lies 8 meV per atom above another structure of this formula, one from Alexandria in space group R-3."], "on_the_method": {"known_error": "We have no test on bands as narrow as its holes', whose masses depend strongly on the functional, and whose real carriers often hop as small polarons, while in our tests the electrons' masses of 12 semiconductors were 8% off HSE06's."}}, "run_times": {"this_property": ["r²SCAN single point with band energies, 5 runs (20 atoms, 36 k-points): from 8 s (bands at 63 k-points) to 26 s (bands at 320 k-points) on 16 vCPUs (AMD EPYC), summing to 1.7 min.", "BoltzTraP2, band interpolation and Boltzmann transport (20 atoms, 12 bands, 574 irreducible k-points): 9 s on 4 vCPUs (AMD EPYC).", "Together these used 28 vCPU-minutes."]}}